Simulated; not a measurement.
{"formula": "C12H36Br2P4Tc", "space_group": "I-42m", "property": "refractive index and optical absorption", "method": {"name": "r²SCAN+rVV10 by independent particles, moved to HSE06's gap, without excitons, local fields, phonons or spin–orbit coupling", "program": "dft", "known_error": "We have no test on magnets, and in our tests on 54 other crystals with direct gaps over 1.2 eV, it missed the refractive index measured below the gap by 3% on average."}, "notes": ["The onsets share the error of HSE06's gap. In our one test on a magnet of a 4d or 5d metal HSE06's gap was about 2 eV wider than the measured one, and in 44 magnetic insulators of 3d metals it missed by 0.7 eV on average.", "Coordinates of k are in the reciprocal axes of the conventional cell.", "The remaining notes are on the crystal's structure and ground state.", "Without a U, the gap in r²SCAN+rVV10 of a compound with moments on an open d shell can be several times too narrow.", "r²SCAN+rVV10 can choose the wrong magnetic order, or give one to a crystal that really has none."], "caution": "Some of these results are doubtful; see the notes after them.", "structure": {"cell": {"a": 9.357, "c": 11.96}, "sites": [["Tc", "2a", 0, 0, 0], ["C", "8i", 0.2338, 0.2338, 0.4138], ["C", "16j", 0.1262, 0.3347, 0.1164], ["P", "8i", 0.1795, 0.1795, 0.0326], ["H", "8i", 0.1549, 0.1549, 0.441], ["H", "16j", 0.05, 0.4006, 0.0714], ["H", "16j", 0.0754, 0.2965, 0.1928], ["H", "16j", 0.1008, 0.2803, 0.6378], ["H", "16j", 0.1813, 0.3141, 0.3621], ["Br", "4e", 0, 0, 0.2187]], "relaxed_in": "r²SCAN+rVV10", "starting_structure": "a measured one from the Crystallography Open Database"}, "values": {"refractive_index_at_long_wavelengths": 1.77, "electronic_permittivity": 3.12, "refractive_index_at_589_nm": 1.8, "refractive_index_at_589_nm_by_polarisation": {"across c": 1.8, "along c": 1.81}, "birefringence_at_long_wavelengths": 0.014, "birefringence_at_589_nm": 0.018, "abbe_number": null, "onset_of_direct_absorption_at_1_per_μm_eV": 2.86, "onset_above_band_gap_eV": 0.98, "onset_of_direct_absorption_at_10_per_μm_eV": 4.71, "direct_absorption_at_589_nm_per_μm": 0, "efficiency_of_an_ideal_solar_cell_0.5_μm_thick_by_direct_absorption_percent": 1.0}, "ground_state": {"method": "r²SCAN+rVV10", "program": "dft", "energy_above_hull_meV_per_atom": 39, "magnetic_order": "ferromagnetic", "kind_of_order_is_decided_in_this_method": false}, "notes_on_the_results": {"notes": ["Every transition is moved up by 1.12 eV, which makes the least direct gap 1.88 eV, as in HSE06. That is also its band gap.", "The transition across r²SCAN+rVV10's least direct gap, at the zone-boundary point k = (0.5, 0.5, 0), is forbidden or nearly so: its Kane energy 2|p|²/m is under 0.01 eV. No transition at that point up to 3.0 eV higher has a mean Kane energy of 1 eV.", "Direct absorption that is under 1 per μm, but can still matter in a thick piece, begins at the least direct gap of 1.88 eV.", "Some polarisation reaches 1 per μm at 2.82 eV, and each has done so by 3.95 eV. But they don't all reach it at once until 4.72 eV. By axis, it is first reached at 2.84 eV across c and 3.80 eV along c.", "Up to 9 eV, the mean ε₂, smoothed by 0.1 eV, has 5 peaks, of which the lowest in energy and the most prominent are 0.51 at 4.0 eV, 4.5 at 6.6 eV, 2.4 at 7.8 eV and 2.4 at 8.4 eV.", "The mean index rises by 0.0286 from 656 to 486 nm, for an Abbe number of 28.0, which doesn't count, since the crystal absorbs at or near those wavelengths.", "Sunlight (AM1.5G) offers 17.5 mA/cm² above the band gap of 1.88 eV, of which a film 500 nm thick on a mirror, with no reflection at its front, absorbs 0.7. With only the radiative loss of a perfect absorber with that gap, a film's efficiency would be 1.0%. That is as uncertain as the absorption near the edge.", "The shift exceeds the gap that it corrects, so the strength of the absorption near the edge is uncertain. Where that absorption is strong, the index is uncertain too, even at long wavelengths. In a magnet one shift for all transitions is crude, and those within an ion's own shell, which colour many such crystals, are missing. Its magnetic order, with its orbitals, has less symmetry than the given structure, and so adds to any difference between polarisations. Domains, or warmth, would average that part out.", "The order of its spins splits polarisations that the given structure makes alike, so the spread of the onsets is unsure, and the birefringence may owe something to that order.", "The remaining notes are on the crystal's structure and ground state.", "The magnetic order is undecided, since the lowest states are too close to rank with confidence.", "A distortion to a lower symmetry strains the crystal by up to 1.2% and shifts atoms by up to 0.09 Å, which is averaged out in the structure that is given."]}, "run_times": {"this_property": ["HSE06 single point with band energies (55 atoms, 16 k-points, bands at 1 k-point, spin-polarised): 37 s on 16 vCPUs (AMD EPYC).", "r²SCAN+rVV10 single point with independent-particle optics (55 atoms, 75 k-points, 202 bands, k·p interpolation between the k-points, spin-polarised): 1.8 min on 16 vCPUs (AMD EPYC).", "r²SCAN+rVV10 single point with independent-particle optics (55 atoms, 75 k-points, 1 k-point for the optics, 71 empty bands, spin-polarised): 86 s on 16 vCPUs (AMD EPYC).", "Together these used 61 vCPU-minutes."]}}